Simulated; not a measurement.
{"formula": "Ag2IrF6", "space_group": "C2/m", "property": "lattice thermal conductivity", "of": {"temperature_K": 300}, "method": {"name": "harmonic phonons by finite displacements in r²SCAN", "program": "Our DFT code for the forces and phonopy 4.13 for the interpolation, with our own scripts for the force constants and sums", "known_error": "In our tests of r²SCAN, 11 of 136 crystals with a measured structure had an imaginary mode, and in 7 crystals whose lowest mode was at 20i to 73i cm⁻¹, VASP's lay within 9 cm⁻¹ of it."}, "notes": ["Wavevectors q are in the reciprocal axes of the conventional cell. After ≡ comes the shortest equivalent one.", "The values leave out spin–orbit coupling.", "The remaining notes are on the crystal's structure and ground state.", "The ground state's two gaps alone don't show whether spin–orbit coupling has inverted the bands.", "The magnetic orders were compared without spin–orbit coupling, which is strong on Ir, and can change which is lowest.", "r²SCAN can choose the wrong magnetic order, or give one to a crystal that really has none."], "caution": "Some of these results are doubtful; see the notes after them.", "values": {"conductivity_W_per_m_K": null}, "structure": {"cell": {"a": 5.83, "b": 9.37, "c": 4.873, "beta": 94.4}, "sites": [["Ag", "4g", 0, 0.3484, 0], ["Ir", "2c", 0, 0, 0.5], ["F", "4i", 0.2748, 0, 0.3023], ["F", "8j", 0.1413, 0.1484, 0.742]], "relaxed_in": "r²SCAN", "starting_structure": "a calculated one, made by putting other elements into a structure from the Materials Project or the Crystallography Open Database and relaxing it with the learned potential PET-OMat"}, "ground_state": {"method": "r²SCAN", "program": "our DFT code", "energy_above_hull_meV_per_atom": 0, "magnetic_order": "ferromagnetic", "kind_of_order_is_decided_in_this_method": false}, "notes_on_the_results": {"notes": ["No conductivity was calculated, since the Boltzmann equation needs every phonon to be real.", "With so small a gap the electrons are smeared by 0.15 eV, as a metal's are, which can put some of them across it.", "There are imaginary modes at 6 of the 6 wavevectors that were calculated. The lowest calculated mode is 595i cm⁻¹ at the zone-boundary point q = (1, 0, 0) ≡ (0, 1, 0). It has 99% of its kinetic energy on F. F moves furthest. So the crystal, as calculated, would distort at 0 K.", "In a magnet with a gap, an imaginary mode of over half the spectrum's highest frequency may mean that the electrons' calculated state is itself unstable, or nearly so, to another order of charges or orbitals. Its size may then be far off, and it needn't show that the real crystal distorts.", "The remaining notes are on the crystal's structure and ground state.", "The crystal's relaxation began in space group P-31m with 9 atoms in the primitive cell, and didn't keep that symmetry.", "The magnetic order is undecided, since the lowest states are too close to rank with confidence.", "The gap depends on the order: in r²SCAN and on the same k-points, another state, with opposed spins and no net moment, has a gap that is 0.10 eV wider.", "Without a U, the gap in r²SCAN of a compound with moments on an open d shell can be several times too narrow.", "Spin–orbit coupling takes the ground state's largest spin moment from 0.49 to 0.33 μB."]}, "run_times": {"this_property": ["Our DFT code, r²SCAN single point, 74 runs (spin-polarised): from 21 s (9 atoms, 512 k-points) to 2.8 min (18 atoms, 256 k-points) on 16 vCPUs (AMD EPYC), summing to 2.1 h.", "phonopy, phonon spectrum and thermal properties from given force constants (9 atoms): 2 s on 4 vCPUs (AMD EPYC).", "phonopy, phonon density of states from given force constants (9 atoms): 2 s on 4 vCPUs (AMD EPYC).", "Together these used 34 vCPU-hours."]}}